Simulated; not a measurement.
{"formula": "La4SnSbSe2", "space_group": "P2/m", "property": "Bader charges", "method": {"name": "r²SCAN+rVV10, with Bader's analysis of the density", "program": "our DFT code", "known_error": "In our tests on over 100 crystals, our DFT code's and VASP's mean charges of an element differed by 0.01 e in the median, and by about 0.3 e at most, in perchlorates, where our DFT code's match a calculation with all the electrons."}, "notes": ["A Bader charge is not an oxidation state: in a salt it's usually smaller, and in an alloy it also counts how the atoms share the space.", "Our own script averages the atoms' charges, and gives any maximum of the density on a bond between two like atoms of a non-metal or metalloid to those atoms.", "Electrons between the atoms, as in an electride, count as an atom's unless the density has a maximum there.", "The values leave out spin–orbit coupling."], "structure": {"cell": {"a": 7.694, "b": 4.502, "c": 7.791, "beta": 109.69}, "sites": [["La", "2m", 0.2565, 0, 0.7543], ["La", "2n", 0.2559, 0.5, 0.2502], ["Sn", "1a", 0, 0, 0], ["Sb", "1f", 0, 0.5, 0.5], ["Se", "1e", 0.5, 0.5, 0], ["Se", "1g", 0.5, 0, 0.5]], "relaxed_in": "r²SCAN+rVV10", "starting_structure": "a calculated one from the Alexandria database"}, "values": {"mean_charges_e": {"La": 1.57, "Sn": -1.75, "Sb": -1.66, "Se": -1.43}, "mean_basin_volumes_Å3": {"La": 24.3, "Sn": 43.1, "Sb": 43.0, "Se": 35.3}}, "ground_state": {"method": "r²SCAN+rVV10", "program": "our DFT code", "energy_above_hull_meV_per_atom": 15, "magnetic_order": "none"}, "run_times": {"this_property": ["Our DFT code, r²SCAN+rVV10 single point with Bader charges (8 atoms, 336 k-points): 23 s on 16 vCPUs (AMD EPYC)."]}}